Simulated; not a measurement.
{"formula": "Ag7TaS6", "space_group": "Pc", "property": "point defect", "of": {"defect": "Sr on Ag's site", "site": ["Ag", "2a", 0.8293, 0.344, 0.5662]}, "method": {"name": "r²SCAN supercell at one k-point, searched from several starting structures in PBEsol, corrected for its size, and set against HSE06's band edges", "program": "VASP 6.6.1, with our DFT code for the band edges and the permittivity, and pydefect 0.10.1 for the correction"}, "notes": ["Only the nearest neighbours are listed, so longer bonds may be left out.", "The remaining notes are on the crystal's structure and ground state.", "r²SCAN puts Cu's and Ag's filled d levels too high, so such a compound's gap is typically 0.6 to 1.1 eV too narrow, and can close."], "caution": "Some of these results are doubtful; see the notes after them.", "structure": {"cell": {"a": 7.75, "b": 7.264, "c": 13.249, "beta": 126.58}, "sites": [["Ag", "2a", 0, 0.0147, 0], ["Ag", "2a", 0.0302, 0.4277, 0.9606], ["Ag", "2a", 0.2802, 0.4695, 0.7588], ["Ag", "2a", 0.4436, 0.1406, 0.9361], ["Ag", "2a", 0.6183, 0.2134, 0.7972], ["Ag", "2a", 0.8293, 0.344, 0.5662], ["Ag", "2a", 0.9599, 0.0347, 0.1987], ["Ta", "2a", 0.5727, 0.2479, 0.2615], ["S", "2a", 0.4624, 0.2341, 0.3892], ["S", "2a", 0.4212, 0.0115, 0.1198], ["S", "2a", 0.443, 0.4931, 0.6381], ["S", "2a", 0.8188, 0.273, 0.0325], ["S", "2a", 0.9391, 0.2471, 0.3629], ["S", "2a", 1.0669, 0.2691, 0.7964]], "relaxed_in": "r²SCAN", "starting_structure": "a measured one from the Crystallography Open Database"}, "values": {"host_band_gap_eV": 1.69, "stable_charges": [1, 0], "transition_levels": [{"charges": "+1/0", "above_valence_band_eV": 1.67, "below_conduction_band_eV": 0.02, "kind": "shallow donor"}], "formation_energy_with_fermi_level_at_valence_band_top_eV": {"+1": -0.24, "0": 1.43}, "formation_energy_with_fermi_level_in_mid_gap_eV": 0.6, "growth_for_these_energies": {"favours_the_defect": "most", "chemical_potentials_from_elements_at_0_K_eV": {"Sr": -4.59, "Ag": 0.0}, "in_equilibrium_with": ["the phases into which the crystal would decompose, in its place", "elemental Ag", "solid Ag₂S from the Materials Project", "solid Ag₃TaS₄ (structure by analogy)", "solid Sr₁₇Ta₁₀S₄₂ from the Materials Project"]}}, "ground_state": {"method": "r²SCAN", "program": "our DFT code", "energy_above_hull_meV_per_atom": 8, "magnetic_order": "none"}, "notes_on_the_results": {"notes": ["Charges from +1 to −1 were calculated, in a supercell of 56 atoms whose images lie 10.6 Å apart. There, at one mean-value k-point, away from Γ, VASP relaxed twelve defect structures with PBEsol, and then, with r²SCAN, the best at each charge that the defect held. A relaxation stops, often at its first step in the second functional, once it is predicted to gain under 4 meV more in the first or 8 meV in the second, and that gain is counted. One that runs out of steps may have up to 50 meV left. The size correction (after Kumagai and Oba) uses a static permittivity taken as 12.2 to 17.5 by axis. In our DFT code's perturbation theory with r²SCAN a polar vibration is too near zero in frequency to fix the permittivity, and that vibration is taken as real and very soft. Of three sites it is on the one that is lowest at a charge of +1, by 0.20 and 0.24 eV in PBEsol. Its other charges were started only there, and on another site its levels may differ. Of the seven sites that Ag has, only three were calculated.", "Aligned by the mean electrostatic potential, HSE06's valence-band top lies 0.45 eV below r²SCAN's, and its conduction-band bottom 0.15 eV above r²SCAN's, whose gap is 1.09 eV with the supercell's settings. These values leave out spin–orbit coupling, which hardly changes the ground state's gap. Unless it is said below, a deep level stays put while those edges move, so its depth changes by that edge's shift.", "The level (+1/0) is shallow: no deeper state of its electron was found by a search that began in PBEsol, and a hydrogen-like model with a calculated band mass of 0.3 free-electron masses binds it by roughly 0.021 eV.", "At a charge of +1, it has 5 S at 2.85 to 3.22 Å, where Ag had 4 S at 2.50 to 3.35 Å and 1 Ag at 2.99 Å (of which 1 Ag is now 3.56 Å away), and lies 0.9 Å off the site, and one S atom has moved 0.9 Å towards the defect's site.", "These energies put the crystal 8 meV per atom above its competing phases of other formulas, which is within the functional's error, so it is taken as level with them, which narrows the chemical potentials' range or fixes them.", "At a charge of −1 the extra electrons spread widely from each of the search's usual starting structures that settled in PBEsol, whose conduction band lies too low. So four distorted starting structures were relaxed again at a k-point where that band lies 0.39 eV higher. None gave a settled structure with those electrons localised in the gap. A DX centre isn't ruled out.", "With the Fermi level less than 0.24 eV above the valence-band top its energy is below zero, so it would form until it had pushed the Fermi level back.", "The remaining notes are on the crystal's structure and ground state.", "The crystal's relaxation moved far from the starting structure.", "Learned potentials relaxed some other structures of this formula and put them higher, and DFT didn't calculate them, so one may still be lower."], "on_the_method": {"known_error": "Twenty donors' levels were 0.15 eV from measured ones on average, but the seven deeper than 0.1 eV were 0.4 off and the worst 1.4; formation energies were 0.5 eV off for Schottky and Frenkel pairs, nearly all in halides, and a like calculation of neutral oxygen vacancies was 0.8 eV off."}}, "run_times": {"this_property": ["Our DFT code, r²SCAN single point (28 atoms, 18 k-points): 32 s on 4 vCPUs (AMD EPYC).", "Our DFT code, HSE06 single point with band energies (28 atoms, 24 k-points, bands at 3 k-points): 7.0 min on 32 vCPUs (AMD EPYC).", "Our DFT code, r²SCAN single point with band energies (28 atoms, 32 k-points, bands at 4 k-points): 16 s on 16 vCPUs (AMD EPYC).", "Our DFT code, r²SCAN DFPT Γ-point phonons, permittivity and Born charges with their ground state (28 atoms, 36 k-points, further k-points of its own for the field's response): 8.7 min on 16 vCPUs (AMD EPYC).", "Our DFT code, r²SCAN DFPT Γ-point phonons with their ground state (28 atoms, 150 k-points): 22 min on 16 vCPUs (AMD EPYC).", "pydefect, finite-size charge corrections, 12 runs: 2 to 4 s each on 4 vCPUs (AMD EPYC), summing to 38 s.", "Its runs, timed or not, include those on the perfect crystal, and any on an element, but not those behind its hull of competing phases."]}}